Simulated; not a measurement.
{"formula": "Ba3Hf2TiO9", "space_group": "P-3m1", "property": "refractive index and optical absorption", "method": {"name": "r²SCAN by independent particles, moved to HSE06's gap, without excitons, local fields, phonons or spin–orbit coupling", "program": "dft", "known_error": "In our tests on 54 crystals with direct gaps over 1.2 eV, it missed the refractive index measured below the gap by 3% on average, while Abbe numbers were about a quarter too high, and absorption near the edge was often only half the measured."}, "notes": ["The onsets share the error of HSE06's gap. In our tests on 35 oxides of early transition metals to which it gave over 4 eV, HSE06's gap was always wider than the measured one, mostly an edge of absorption, by 1.0 eV on average.", "The remaining notes are on the crystal's structure and ground state.", "In a wide-gap oxide of Ti, V, Nb, Ta, Mo or W, the gap in r²SCAN is typically 0 to 15% below the measured edge of absorption, by our tests."], "caution": "Some of these results are doubtful; see the notes after them.", "values": {"refractive_index_at_long_wavelengths": 2.09, "electronic_permittivity": 4.39, "refractive_index_at_589_nm": 2.14, "refractive_index_at_589_nm_by_polarisation": {"across c": 2.15, "along c": 2.14}, "birefringence_at_long_wavelengths": 0.001, "birefringence_at_589_nm": 0.001, "abbe_number": 30, "onset_of_direct_absorption_at_1_per_μm_eV": 4.39, "onset_above_band_gap_eV": 0.18, "onset_of_direct_absorption_at_10_per_μm_eV": 4.74, "direct_absorption_at_589_nm_per_μm": 0, "efficiency_of_an_ideal_solar_cell_0.5_μm_thick_by_direct_absorption_percent": 0.0}, "structure": {"cell": {"a": 5.816, "c": 7.128}, "sites": [["Ba", "1a", 0, 0, 0], ["Ba", "2d", "1/3", "2/3", 0.3363], ["Hf", "2d", "1/3", "2/3", 0.8284], ["Ti", "1b", 0, 0, 0.5], ["O", "3e", 0.5, 0, 0], ["O", "6i", 0.162, 0.838, 0.6606]], "relaxed_in": "r²SCAN", "starting_structure": "a calculated one from the Alexandria database"}, "ground_state": {"method": "r²SCAN", "program": "dft", "energy_above_hull_meV_per_atom": 5, "magnetic_order": "none"}, "notes_on_the_results": {"notes": ["Every transition is moved up by 1.11 eV, which makes the least direct gap 4.37 eV, as in HSE06. The band gap in HSE06 is 4.21 eV, and without phonons nothing is absorbed between the two.", "The transition across r²SCAN's least direct gap, at Γ, is weak: its Kane energy 2|p|²/m is 0.71 eV, as a mean over polarisations (0.72 across c and 0.70 along c). Several states lie at each end, and the Kane energy is summed over those at one end. The first transition at that point whose mean Kane energy is 1 eV or more lies 0.91 eV higher.", "Up to 11 eV, the mean ε₂, smoothed, has peaks of 4.5 at 5.6 eV, 8.5 at 8.1 eV and 5.2 at 10.0 eV.", "Spin–orbit coupling, which is left out, narrows the least direct gap by 0.10 eV, and may move the onsets by as much."]}, "run_times": {"this_property": ["HSE06 single point with band energies (15 atoms, 36 k-points, bands at 2 k-points): 26 s on 16 vCPUs (AMD EPYC).", "r²SCAN single point with independent-particle optics, 2 runs (15 atoms, 100 k-points): 21 s (1 k-point for the optics, 54 empty bands) and 21 min (76 empty bands) on 4 vCPUs (AMD EPYC).", "Together these used 94 vCPU-minutes."]}}